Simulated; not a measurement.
{"formula": "Ba2Ag3US6", "space_group": "C2/m", "property": "altermagnetism and spin splitting", "method": {"name": "r²SCAN+rVV10", "program": "dft", "known_error": "Its classing of a given order agreed with a second analysis for all 137 antiferromagnets in our tests, so it is as sure as the calculated order and structure."}, "notes": ["These values belong to the calculated collinear order, which may well not be the real one, and another order would have others.", "The values leave out spin–orbit coupling.", "The remaining notes are on the crystal's structure and ground state.", "A partly filled 5f shell has several states in r²SCAN, and a calculation can end in one that is up to 0.1 eV per atom above the lowest, with another gap and another ranking of the magnetic orders.", "The moments on uranium are the spins alone, without the orbital moment, which opposes the spin and is usually as large or larger. The real moments on uranium, and their order, may be quite different, or they may vanish.", "r²SCAN puts the filled 5f levels of uranium too high and the empty ones too low, so the real gap may be much wider than r²SCAN's.", "r²SCAN+rVV10 can choose the wrong magnetic order, or give one to a crystal that really has none."], "caution": "The crystal's structure or ground state is in some doubt; see the notes after the results.", "values": {"is_altermagnet": false, "largest_spin_moment_within_a_sphere_μB": 1.21}, "structure": {"cell": {"a": 7.425, "b": 14.074, "c": 6.024, "beta": 113.13}, "sites": [["Ag", "2a", 0, 0, 0], ["Ag", "4g", 0, 0.378, 0], ["Ba", "4h", 0, 0.1778, 0.5], ["U", "2d", 0, 0.5, 0.5], ["S", "4i", 0.2505, 0, 0.6996], ["S", "8j", 0.2229, 0.3605, 0.7812]], "relaxed_in": "r²SCAN+rVV10", "starting_structure": "a calculated one from the Alexandria database"}, "ground_state": {"method": "r²SCAN+rVV10", "program": "dft", "energy_above_hull_meV_per_atom": 39, "magnetic_order": "antiferromagnetic", "kind_of_order_is_decided_in_this_method": false}, "notes_on_the_results": {"notes": ["In the calculated order, spins are parallel out to 6.02 Å, and opposed in all of the U–U pairs at 7.42 Å and in all at 7.50 Å. The real crystal's pattern can be another.", "It isn't an altermagnet, since a translation takes one spin's atoms to the other's, which makes the two spins' bands the same at every k-point. None of the orders that were searched is one.", "The remaining notes are on the crystal's structure and ground state.", "The magnetic order is undecided, since the lowest states are too close to rank with confidence.", "The gap depends on the order: in r²SCAN+rVV10 and on the same k-points, another state, with a net moment of 1.0 μB per formula unit, has a gap that is 0.09 eV narrower."]}}